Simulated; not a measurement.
{"formula": "Pd2ZrIn", "space_group": "Fm-3m", "property": "relaxed structure and ground state", "method": {"name": "r²SCAN+rVV10", "program": "dft", "in_general": "The crystal is relaxed with density functional theory in a plane-wave PAW code, using r²SCAN+rVV10, with spin. That is r²SCAN, a meta-GGA functional, with the nonlocal rVV10 term for dispersion forces. DFT starts from a learned potential's guess (PET-MAD or PET-OMat) where that lies near the starting structure, and from the starting structure too where the guess goes far. A few collinear magnetic orders are tried wherever a moment survives, and the relaxation keeps the starting symmetry unless such an order lowers it. All this is at 0 K, for perfectly ordered crystals, without zero-point energy, spin–orbit coupling or a Hubbard U."}, "structure": {"cell": {"a": 6.555}, "sites": [["Pd", "8c", 0.25, 0.25, 0.25], ["Zr", "4a", 0, 0, 0], ["In", "4b", 0.5, 0.5, 0.5]], "relaxed_in": "r²SCAN+rVV10", "starting_structure": "a calculated one from the Materials Cloud three-dimensional crystals database, as copied in the data set Massive Atomic Diversity", "before_relaxation": {"space_group": "Fm-3m", "cell": {"a": 6.531}, "sites": [["Pd", "8c", 0.25, 0.25, 0.25], ["Zr", "4a", 0, 0, 0], ["In", "4b", 0.5, 0.5, 0.5]]}}, "values": {"volume_Å3_per_atom": 17.6, "density_g_per_cm3": 9.88, "formation_energy_eV_per_atom": -0.762, "cohesive_energy_eV_per_atom": 5.14, "band_gap_eV": 0.0, "magnetic_order": "none"}, "notes_on_the_results": {"notes": ["Relaxed Pd₂ZrIn: space group Fm-3m, 4 atoms in the primitive cell, 17.60 Å³ per atom, 9.88 g/cm³", "Neighbours: Pd has 4 Zr at 2.84 Å, 4 In at 2.84 Å and 6 Pd at 3.28 Å. Zr has 8 Pd at 2.84 Å and 6 In at 3.28 Å. In has 8 Pd at 2.84 Å and 6 Zr at 3.28 Å.", "Formation energy: −0.762 eV per atom, from fcc Pd (space group Fm-3m, ferromagnetic in r²SCAN+rVV10, unlike the real metal; the moments lower it by about 10 meV per atom), ω-Zr (space group P6/mmm, lower in r²SCAN+rVV10 than its usual form) and fcc In (space group Fm-3m).", "Magnetism: no moments. No lower state came from starting with parallel or opposed spins.", "Band gap (r²SCAN+rVV10): none, so it is a metal. The density of states at the Fermi level, averaged over about 0.1 eV, is 0.65 per eV per atom."]}, "run_times": {"this_calculation": ["r²SCAN+rVV10 single point, 8 runs: from 3 s (4 atoms, 432 k-points, light settings) to 12 s (8 atoms, 216 k-points, spin-polarised, light settings) on 4 vCPUs (AMD EPYC), summing to 45 s.", "r²SCAN+rVV10 relaxation (4 atoms, 8×8×8 k-mesh, 5 steps): 4 s on 4 vCPUs (AMD EPYC).", "r²SCAN+rVV10 relaxation (4 atoms, 14×14×14 k-mesh, 4 steps): 6 s on 16 vCPUs (AMD EPYC).", "r²SCAN+rVV10 single point with band energies (4 atoms, 9×9×9 k-mesh, bands at 108 k-points): 5 s on 4 vCPUs (AMD EPYC).", "Together these used 5.2 vCPU-minutes."]}}